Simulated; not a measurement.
{"formula": "NiRhP6", "space_group": "C2/m", "property": "Bader charges", "method": {"name": "r²SCAN, with Bader's analysis of the density", "program": "our DFT code", "known_error": "In our tests on over 100 crystals, our DFT code's and VASP's mean charges of an element differed by 0.01 e in the median, and by about 0.3 e at most, in perchlorates, where our DFT code's match a calculation with all the electrons."}, "notes": ["Sites are numbered by element in the order of the structure's list, and are given only where an element's atoms differ by 0.05 e or more.", "A Bader charge is not an oxidation state: in a salt it's usually smaller, and in an alloy it also counts how the atoms share the space.", "Our own script averages the atoms' charges, and gives any maximum of the density on a bond between two like atoms of a non-metal or metalloid to those atoms.", "Electrons between the atoms, as in an electride, count as an atom's unless the density has a maximum there."], "caution": "The crystal's structure or ground state is in some doubt; see the notes after the results.", "structure": {"cell": {"a": 11.185, "b": 7.921, "c": 7.924, "beta": 134.86}, "sites": [["Ni", "4e", 0.25, 0.25, 0], ["Rh", "4f", 0.25, 0.25, 0.5], ["P", "4i", 0.1421, 0, 0.2793], ["P", "4i", 0.1463, 0, 0.002], ["P", "8j", 0.0033, 0.3597, 0.8589], ["P", "8j", 0.1407, 0.1446, 0.6454]], "relaxed_in": "r²SCAN", "starting_structure": "a calculated one from the Alexandria database"}, "values": {"mean_charges_e": {"Ni": 0.23, "Rh": 0.0, "P": -0.04}, "charges_of_unlike_sites_e": {"P1": 0.0, "P2": -0.08, "P3": -0.04, "P4": -0.04}, "mean_basin_volumes_Å3": {"Ni": 11.0, "Rh": 15.6, "P": 16.2}}, "ground_state": {"method": "r²SCAN", "program": "our DFT code", "energy_above_hull_meV_per_atom": 27, "magnetic_order": "ferromagnetic", "kind_of_order_is_decided_in_this_method": false}, "notes_on_the_results": {"notes": ["The remaining notes are on the crystal's structure and ground state.", "DFT often gives a metal weak moments that the real one lacks, so this one's may not be real."]}, "run_times": {"this_property": ["Our DFT code, r²SCAN single point with Bader charges (16 atoms, 392 k-points, spin-polarised): 89 s on 16 vCPUs (AMD EPYC)."]}}